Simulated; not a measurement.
{"formula": "Sc8ZnGa2", "space_group": "C2/m", "property": "relaxed structure and formation energy", "method": {"name": "r²SCAN", "program": "dft", "known_error": "On alloys and other crystals with few anions or none in our tests, it missed measured formation enthalpies by 0.05 eV per atom and volumes by 1.5% on average. Its competing phases and elements may have used any of our builds. Put on one zero, their energies agreed within 0.13 meV per atom in nine of ten, but about one magnetic run in fifty ended in another state."}, "notes": ["A learned potential took the relaxation's first steps, and DFT finished it. No distortion of lower symmetry was looked for, except any that an order of spins or orbitals brings, so the crystal may be unstable against one.", "The hull is built from a list of measured and predicted phases of these elements, in the same method. Most of those were relaxed by a learned potential and then loosely by DFT, which in a few left the potential's cell as it was.", "In our tests the cohesive energies of 22 transition metals missed by 0.4 eV per atom on average, and a compound carries its elements' errors in proportion.", "The states at the Fermi level are averaged over about 0.1 eV.", "A label such as Sc1 counts that element's sites, in the structure's order.", "The formation energy is relative to hcp Sc (ferromagnetic in r²SCAN, unlike the real metal; the moments lower that metal by about 40 meV per Sc atom), hcp Zn and α-Ga.", "Our list of phases has no other structure of this formula, so none was compared."], "caution": "Some of these results are doubtful; see the notes after them.", "structure": {"cell": {"a": 16.966, "b": 4.647, "c": 6.259, "beta": 105.46}, "sites": [["Sc", "4i", 0.0923, 0, 0.4639], ["Sc", "4i", 0.1591, 0, 0.9705], ["Sc", "4i", 0.2944, 0, 0.6926], ["Sc", "4i", 0.4766, 0, 0.2257], ["Zn", "2a", 0, 0, 0], ["Ga", "4i", 0.316, 0, 0.267]], "relaxed_in": "r²SCAN", "before_relaxation": {"source": "a calculated one from the Alexandria database", "space_group": "C2/m", "cell": {"a": 16.741, "b": 4.677, "c": 6.285, "beta": 104.25}, "sites": [["Sc", "4i", 0.0925, 0, 0.4621], ["Sc", "4i", 0.1594, 0, 0.9638], ["Sc", "4i", 0.2984, 0, 0.7025], ["Sc", "4i", 0.4779, 0, 0.2321], ["Zn", "2a", 0, 0, 0], ["Ga", "4i", 0.3123, 0, 0.2678]]}}, "values": {"formation_energy_eV_per_atom": -0.309, "energy_above_hull_meV_per_atom": 68, "cohesive_energy_eV_per_atom": 3.89, "band_gap_eV": 0.0, "states_at_fermi_level_per_eV_per_atom": 0.66, "unenhanced_sommerfeld_coefficient_mJ_per_K2_per_mol_of_atoms": 1.55, "density_g_per_cm3": 3.94, "volume_Å3_per_atom": 21.62, "magnetic_order": "antiferromagnetic", "kind_of_order_is_decided_in_this_method": true, "net_moment_μB_per_formula_unit": 0.0, "dimensions_of_bonding": 3, "is_polar": false, "nearest_neighbours_Å": {"Sc–Zn": 2.75, "Sc–Ga": 2.78}, "neighbours": {"Sc1": "1 Zn at 2.91 Å, 2 Ga at 3.04 Å and 10 Sc at 3.07 to 3.56 Å", "Sc2": "1 Zn at 2.75 Å, 3 Ga (1 at 2.81 and 2 at 2.85 Å) and 7 Sc at 3.07 to 3.56 Å", "Sc3": "3 Ga (1 at 2.78 and 2 at 3.04 Å) and 8 Sc at 3.10 to 3.40 Å", "Sc4": "2 Zn at 2.80 Å, 1 Ga at 2.80 Å and 8 Sc at 3.13 to 3.43 Å", "Zn": "8 Sc (2 at 2.75, 4 at 2.80 and 2 at 2.91 Å) [cube]", "Ga": "9 Sc at 2.78 to 3.04 Å"}, "lowest_mixture_of_other_formulas": [{"formula": "Sc2Ga", "space_group": "P6_3/mmc", "share_of_atoms": 0.545, "formation_energy_eV_per_atom": -0.543, "structure_is_by_analogy": true}, {"formula": "Sc2Zn", "space_group": "Pnma", "share_of_atoms": 0.273, "formation_energy_eV_per_atom": -0.295, "structure_is_from": "OQMD"}, {"formula": "Sc", "share_of_atoms": 0.182}], "energy_above_that_mixture_meV_per_atom": 68}, "notes_on_the_results": {"notes": ["DFT often gives a metal weak moments that the real one lacks, so this one's may not be real."]}, "run_times": {"relaxation_and_ground_state": ["The learned potential PET-MAD, first guess at the structure, which DFT may not use (11 atoms): 13 s on 4 vCPUs (AMD EPYC).", "r²SCAN single point, 2 runs (11 atoms): 14 s (200 k-points, light settings) and 21 s (48 k-points, spin-polarised) on 4 vCPUs (AMD EPYC).", "r²SCAN single point, 19 runs (spin-polarised): from 16 s (11 atoms, 200 k-points, light settings) to 3.8 min (22 atoms, 144 k-points, light settings) on 16 vCPUs (AMD EPYC), summing to 20 min.", "r²SCAN relaxation, 2 runs (spin-polarised): 36 s (22 atoms, 80 k-points, 5 steps) and 79 s (11 atoms, 196 k-points, 9 steps) on 16 vCPUs (AMD EPYC).", "r²SCAN single point with band energies (22 atoms, 192 k-points, bands at 161 k-points, spin-polarised): 1.8 min on 16 vCPUs (AMD EPYC).", "Together these used 6.3 vCPU-hours."]}}